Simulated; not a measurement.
{"formula": "CdTe", "space_group": "P6_3mc", "property": "surface energy and band edges", "of": {"face": "(1 1 -2 0)", "termination": "CdTe, with CdTe at 2.30 Å beneath it as cut"}, "method": {"name": "r²SCAN+rVV10 on a slab, with HSE06 for the band edges that are marked so", "program": "dft", "known_error": "In our tests on ten faces, ionisation energies were on average 0.4 eV off in HSE06 and 0.8 in r²SCAN, and up to 1.1 and 1.7 too low (MgO), and seven faces' affinities 0.3 and 0.4 eV off on average, and up to 0.9 and 1.2; the surface energy is untested."}, "notes": ["The cut breaks 6.6 Cd–Te (2.82 Å) bonds per nm², for the two new faces together.", "The slab is bare and stoichiometric. A learned potential (PET-OMat) chose its cut and starting positions, from which r²SCAN+rVV10 relaxed it, with its middle held. A reconstruction may have been missed.", "The remaining notes are on the crystal's structure and ground state.", "The gap in r²SCAN+rVV10 is typically 20 to 30% too narrow, by our tests.", "With spin–orbit coupling a gap in r²SCAN+rVV10 is usually too narrow, so it needn't be nearer the real one than the gap without."], "values": {"surface_energy_J_per_m2": 0.34, "ionisation_energy_eV": 5.46, "electron_affinity_eV": 4.23, "ionisation_energy_hse06_eV": 5.69, "electron_affinity_hse06_eV": 4.07, "gap_at_face_eV": 1.23, "tensile_surface_stress_averaged_over_directions_N_per_m": 0.3, "outer_atoms_move_out_from_slab_middle_A": {"Cd": -0.61, "Te": 0.21}}, "measured": ["Measured on CdTe (F-43m): electron affinity 4.28 eV.", "Measured on CdTe (zinc blende, F-43m): electron affinity 4.28 eV (300 K).", "Measured on CdTe (F-43m): ionisation energy 5.8 eV.", "Measured on CdTe (phase not stated): ionisation energy 5.78 eV (p-type, quoted as hole affinity)."], "structure": {"cell": {"a": 4.605, "c": 7.55}, "sites": [["Cd", "2b", "1/3", "2/3", 0], ["Te", "2b", "1/3", "2/3", 0.3742]], "relaxed_in": "r²SCAN+rVV10", "starting_structure": "a calculated one from the Materials Project", "slab": {"atoms": 40, "thickness_A": 23.0, "surface_cell": {"a": 7.55, "b": 7.98, "gamma": 90.0}}}, "ground_state": {"method": "r²SCAN+rVV10", "program": "dft", "energy_above_hull_meV_per_atom": 0, "magnetic_order": "none"}, "notes_on_the_results": {"notes": ["The values leave out spin–orbit coupling, which takes the crystal's gap from 1.23 to 0.97 eV, and can move both band edges."]}, "run_times": {"this_property": ["The learned potential PET-OMat, first guess at the structure, which DFT may not use (4 atoms): 15 s on 4 vCPUs (Intel Xeon).", "The learned potential PET-OMat, screening and relaxations of candidate slabs, 3 runs (at most 128 atoms): from 25 s (1 face) to 1.8 min (12 faces) on 16 vCPUs (AMD EPYC), summing to 3.0 min.", "r²SCAN+rVV10 relaxation in a fixed cell, 4 runs (cell with vacuum): from 26 s (28 atoms, 9 k-points, 4 steps) to 98 s (44 atoms, 6 k-points, 5 steps) on 16 vCPUs (AMD EPYC), summing to 3.6 min.", "r²SCAN+rVV10 relaxation in a fixed cell (16 atoms, 12 k-points, cell with vacuum, 5 steps): 60 s on 4 vCPUs (Intel Xeon 6975P-C).", "r²SCAN+rVV10 relaxation in a fixed cell (28 atoms, 6 k-points, cell with vacuum, 5 steps): 4 s on one H100 GPU.", "r²SCAN+rVV10 single point, 9 runs: from 6 s (4 atoms, 99 k-points) to 66 s (24 atoms, 15 k-points, cell with vacuum) on 4 vCPUs, summing to 4.3 min.", "r²SCAN+rVV10 single point, 2 runs (cell with vacuum): 42 s (44 atoms, 6 k-points) and 48 s (40 atoms, 9 k-points) on 16 vCPUs (AMD EPYC).", "r²SCAN+rVV10 single point (28 atoms, 6 k-points, cell with vacuum): 3 s on one H100 GPU.", "r²SCAN+rVV10 single point with band energies, 3 runs (cell with vacuum): from 56 s (24 atoms, 15 k-points, bands at 22 k-points) to 93 s (44 atoms, 6 k-points, bands at 14 k-points) on 16 vCPUs (AMD EPYC), summing to 3.7 min.", "r²SCAN+rVV10 single point with band energies, 2 runs (4 atoms, bands at 1 k-point): 5 s (75 k-points) and 6 s (144 k-points) on 4 vCPUs (AMD EPYC).", "HSE06 single point (4 atoms, 144 k-points): 20 s on 16 vCPUs (Intel Xeon).", "HSE06 single point, 3 runs (cell with vacuum): from 2.4 min (16 atoms, 6 k-points) to 9.4 min (28 atoms, 4 k-points) on 16 vCPUs (AMD EPYC), summing to 18 min.", "Together these used 8.5 vCPU-hours and 8 s of an H100.", "These runs were for 3 cuts of its faces together."]}}